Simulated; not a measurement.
{"formula": "Y2GeI2", "space_group": "R-3m", "property": "band gap", "method": {"name": "HSE06, without phonons or spin–orbit coupling, but for the values that name the coupling", "program": "dft", "known_error": "In our tests on 27 semiconductors to which it gave under 1 eV, HSE06 missed the measured gap by 0.2 eV on average."}, "notes": ["The change that spin–orbit coupling makes to the gap is from HSE06 made self-consistent with it.", "In our tests on 16 gaps under 4 eV, HSE06 with the coupling was 0.2 eV narrower than measured on average, and it can be 1 eV narrower in an ionic crystal.", "Coordinates of k are in the reciprocal axes of the conventional cell."], "values": {"band_gap_eV": 0.57, "gap_type": "indirect", "valence_top_at": "Γ", "conduction_bottom_at": "zone-boundary point k = (0.5, 0, 0.5)", "least_direct_gap_eV": 1.02, "least_direct_gap_at": "zone-boundary point k = (0.5, 0, 0.5)", "band_gap_with_spin_orbit_eV": 0.45, "least_direct_gap_with_spin_orbit_eV": 1.01}, "structure": {"cell": {"a": 4.215, "c": 31.629}, "sites": [["Y", "6c", 0, 0, 0.3824], ["Ge", "3a", 0, 0, 0], ["I", "6c", 0, 0, 0.221]], "relaxed_in": "r²SCAN+rVV10", "starting_structure": "a calculated one from the Materials Project"}, "ground_state": {"method": "r²SCAN+rVV10", "program": "dft", "energy_above_hull_meV_per_atom": 0, "band_gap_eV": 0.38, "band_gap_with_spin_orbit_eV": 0.27, "magnetic_order": "none"}, "run_times": {"this_property": ["HSE06 single point with band energies, 2 runs (5 atoms): 8 s (25 k-points, bands at 1 k-point) and 11 s (100 k-points, bands at 2 k-points) on 16 vCPUs.", "HSE06+SOC single point with band energies (5 atoms, 25 k-points, bands at 1 k-point): 73 s on 16 vCPUs (Intel Xeon).", "Together these used 25 vCPU-minutes."]}}